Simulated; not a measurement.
{"material": "TiFe₂ on InAlAs₂(110)", "family": "metallic compounds on III–V and II–VI semiconductors", "design": {"semiconductor": "InAlAs2", "face": "(110)", "contact": "TiFe2"}, "name": "TiFe₂ on InAlAs₂(110)", "semiconductor": "InAlAs2", "semiconductor_face": "(110)", "contact": "TiFe2", "contact_structure": "relaxed from COD 1539904", "contact_space_group": "P6_3/mmc", "spin": "collinear, started from parallel moments", "terminating_element": null, "segregated_element": null, "method": "Periodic cells of alternating semiconductor and contact, each with two interfaces and its own orientation of the contact, which takes the strain. The learned potential PET-MAD chose each cell's endings and arrangement. Our DFT code then relaxed all but the semiconductor's middle in r²SCAN (PAW, 480 eV). A barrier joins r²SCAN's Fermi level to the bulk's HSE06 band edges through the electrostatic potential in that middle, with spin–orbit coupling in the valence edge. It and the interface energy are means of the cell's two interfaces. The interface energy is against the bulk semiconductor and the strained contact, whose strain energy is r²SCAN's, at the chemical potentials given, which are in the middle of any range that is left free, and against the pure element for any added atoms. What any stress in that crystal adds to their difference is taken out. The comparison with measurements doesn't test that strain energy. The interface energy with no reservoir has each cell at the potentials that favour it least, of those that the two crystals allow with the difference between the two mixed elements held as given. A relaxation has settled once its forces are under 0.12 eV/Å and the next step promises under 0.03 eV, or once they are under 0.35 eV/Å and two steps have gained under 0.03 eV.", "check_against_measurements": {"summary": "This method failed its comparison with measurements on such contacts. Against 47 published barriers of cleanly laid contacts on III–V crystals, nearly all pure metals and two on an antimony-covered face, it was 0.30 eV off (root mean square), and 0.19 eV too low on average. The difference between two contacts on one crystal was 0.22 eV off, which is worse than the 0.17 eV of predicting none, though the difference between two semiconductors under one metal did beat that. These compounds, the ordered alloys and interface energies are unchecked. So these values are this method's, and aren't known to be a real contact's.", "properties": {}}, "notes": ["with one cell, the barrier is that of the arrangement found, and another search could give a different one", "arsenic's chemical potential is against its layers as r²SCAN relaxed them, which lie much further apart than in grey arsenic", "every interface is clean and at 0 K; the search lets the outer 3 to 4 Å of each crystal mix, which for a reactive metal can take up most or all of the contact, as that may be only 11 Å thick", "the search is short and can miss the lowest arrangement, and the barriers have no image lowering or band bending", "the k-mesh is shifted to leave out the zone's centre, so states at a band's very edge aren't sampled; a negative barrier means that the Fermi level lies in the band, and its size is rough", "VASP supplied the band edges' small steps from the k-mesh to the true extrema, and the spin–orbit shift", "the two mixed elements' chemical potentials differ as the energies of formation of InAs and AlAs do, or as nearly as the contact allows", "InAlAs₂ is an ordered crystal, which stands for the alloy with equal parts"], "caution": "Some of these results are doubtful; see the notes after them.", "electron_barrier_eV": 0.6, "hole_barrier_eV": 0.76, "hse06_band_gap_eV": 1.36, "interface_energy_J_per_m2": 0.77, "interface_energy_with_no_reservoir_J_per_m2": 1.1, "values_are": "means over the cells", "cells_without_a_result": 0, "barrier_standard_error_eV": 0.15, "barrier_standard_error_is": "from the difference between a cell's two interfaces", "chemical_potentials_against_the_elements_eV": {"In": -0.37, "Al": -0.85, "As": -0.37, "Ti": -0.33, "Fe": -0.16}, "cells": [{"contact_face": "(0001)", "contact_strains_percent": [-0.9, -2.5], "area_angstrom2": 98.1, "formula": "Al23As52Fe61In24Ti37", "electron_barrier_eV": 0.6, "hole_barrier_eV": 0.76, "interface_energy_J_per_m2": 0.77, "rough_electron_barriers_at_the_semiconductors_upper_and_lower_faces_from_the_field_in_its_middle_eV": [0.74, 0.45], "depth_of_the_deepest_atom_whose_bonding_differs_from_the_bulks_angstrom": 4.0, "k_mesh": [4, 2, 1], "largest_force_eV_per_angstrom": 0.115, "relaxation_settled": true, "thickest_mixed_layer_angstrom": 0.5, "contact_atoms": 98, "contact_atoms_over_3.6_angstrom_from_the_semiconductors": 63, "structure_from_the_learned_potential": {"lattice_angstrom": [[-8.311, 0.0, 0.0], [-4.156, -11.803, 0.0], [2.315, -1.824, 38.01]], "species": ["Ti", "Ti", "Ti", "Ti", "Ti", "Fe", "Fe", "Fe", "Fe", "Fe", "Fe", "Fe", "Fe", "Fe", "Fe", "Fe", "Fe", "Fe", "Fe", "Fe", "Ti", "Ti", "Ti", "Ti", "Ti", "Fe", "As", "As", "As", "Al", "Ti", "In", "As", "As", "As", "As", "In", "In", "In", "Al", "Al", "Al", "As", "Al", "As", "As", "As", "As", "As", "As", "As", "In", "In", "In", "In", "Al", "As", "Al", "As", "Al", "As", "Al", "As", "As", "As", "As", "As", "In", "In", "In", "In", "Al", "As", "Al", "As", "Al", "As", "Al", "As", "As", "As", "As", "As", "In", "In", "In", "In", "Al", "As", "Al", "As", "Al", "As", "Al", "As", "As", "As", "As", "As", "In", "In", "In", "In", "Al", "Al", "As", "Al", "As", "As", "Al", "As", "As", "In", "In", "As", "In", "As", "As", "In", "Al", "Ti", "Al", "As", "As", "As", "As", "As", "Ti", "Ti", "Ti", "Ti", "Ti", "Fe", "Fe", "Fe", "Fe", "Fe", "Ti", "Ti", "Ti", "Ti", "Ti", "Fe", "Fe", "Fe", "Fe", "Fe", "Fe", "Fe", "Fe", "Fe", "Fe", "Fe", "Fe", "Fe", "Fe", "Fe", "Ti", "Ti", "Ti", "Ti", "Ti", "Fe", "Fe", "Fe", "Fe", "Fe", "Ti", "Ti", "Ti", "Ti", "Ti", "Fe", "Fe", "Fe", "Fe", "Fe", "Fe", "Fe", "Fe", "Fe", "Fe", "Fe", "Fe", "Fe", "Fe", "Fe", "Ti", "Ti", "Ti", "Ti", "Ti", "Fe", "Fe", "Fe", "Fe", "Fe"], "cartesian_positions_angstrom": [[-7.831, -4.162, -14.65], [-3.72, -1.769, -14.565], [-3.693, -6.457, -14.576], [-12.013, -11.205, -14.536], [-7.849, -8.845, -14.539], [-9.878, -5.309, -13.354], [-7.82, -1.768, -13.272], [-5.816, -5.388, -13.272], [-5.735, -9.988, -13.213], [-1.642, -0.613, -13.206], [-3.673, -8.809, -13.183], [-1.596, -2.943, -13.234], [-5.813, -2.866, -13.222], [-7.798, -6.51, -13.212], [-5.81, -0.648, -13.13], [-7.868, -11.234, -13.135], [-10.009, -9.993, -13.09], [-5.768, -7.674, -13.122], [-9.946, -7.688, -13.107], [-3.657, -4.114, -13.124], [-7.897, -4.008, -11.978], [-3.648, -1.817, -11.855], [-3.622, -6.415, -11.852], [-12.132, -11.586, -11.816], [-7.881, -8.83, -11.816], [-9.081, -6.362, -11.339], [-5.302, -4.175, -11.32], [-6.411, -11.087, -11.224], [-2.05, -4.322, -11.191], [-9.281, -11.331, -11.087], [-6.505, -6.48, -10.93], [-10.694, -8.852, -10.608], [-8.216, -1.108, -9.43], [-4.279, -7.201, -9.436], [-8.478, -7.358, -9.362], [-4.28, -1.196, -9.256], [-6.22, -9.029, -9.303], [-6.314, -2.863, -9.138], [-2.005, -2.643, -9.104], [-4.125, -5.956, -7.292], [-8.336, -5.963, -7.27], [-8.162, 0.084, -7.222], [-10.402, -10.213, -7.464], [-4.286, 0.16, -7.163], [-2.072, -4.547, -7.301], [-6.237, -4.64, -7.261], [-6.217, -10.524, -7.21], [-8.311, -7.249, -5.194], [-4.156, -7.249, -5.194], [-4.156, -1.348, -5.194], [-8.311, -1.348, -5.194], [-10.389, -8.852, -5.194], [-6.233, -8.852, -5.194], [-6.233, -2.951, -5.194], [-2.078, -2.951, -5.194], [-8.311, -5.901, -3.117], [-10.389, -10.455, -3.117], [-4.156, -5.901, -3.117], [-6.233, -10.455, -3.117], [-4.156, 0.0, -3.117], [-6.233, -4.554, -3.117], [0.0, 0.0, -3.117], [-2.078, -4.554, -3.117], [-8.311, -7.249, -1.039], [-4.156, -7.249, -1.039], [-4.156, -1.348, -1.039], [-8.311, -1.348, -1.039], [-10.389, -8.852, -1.039], [-6.233, -8.852, -1.039], [-6.233, -2.951, -1.039], [-2.078, -2.951, -1.039], [-8.311, -5.901, 1.039], [-10.389, -10.455, 1.039], [-4.156, -5.901, 1.039], [-6.233, -10.455, 1.039], [-4.156, 0.0, 1.039], [-6.233, -4.554, 1.039], [0.0, 0.0, 1.039], [-2.078, -4.554, 1.039], [-8.311, -7.249, 3.117], [-4.156, -7.249, 3.117], [-4.156, -1.348, 3.117], [-8.311, -1.348, 3.117], [-10.389, -8.852, 3.117], [-6.233, -8.852, 3.117], [-6.233, -2.951, 3.117], [-2.078, -2.951, 3.117], [-8.311, -5.901, 5.194], [-10.389, -10.455, 5.194], [-4.156, -5.901, 5.194], [-6.233, -10.455, 5.194], [-4.156, 0.0, 5.194], [-6.233, -4.554, 5.194], [0.0, 0.0, 5.194], [-2.078, -4.554, 5.194], [-8.306, -7.282, 7.228], [-4.153, -7.244, 7.258], [-4.189, -1.347, 7.271], [-8.286, -1.325, 7.339], [-2.07, -2.867, 7.221], [-6.214, -8.861, 7.245], [-10.404, -8.881, 7.286], [-6.251, -3.009, 7.348], [-8.176, -5.726, 9.122], [-4.271, -5.692, 9.174], [-2.057, -4.54, 9.246], [-4.134, -0.08, 9.397], [-6.223, -10.507, 9.331], [-10.417, -10.603, 9.355], [-8.354, -0.1, 9.536], [-6.241, -4.313, 9.602], [-8.394, -7.116, 11.119], [-6.202, -8.638, 11.11], [-10.449, -8.752, 11.112], [-4.1, -7.074, 11.181], [-1.94, -3.12, 11.403], [-3.991, -1.269, 11.593], [-8.494, -1.152, 11.937], [-6.03, -1.26, 13.319], [-2.318, -0.571, 13.326], [-8.311, -8.172, 13.318], [-3.943, -5.904, 13.369], [-6.119, -4.332, 13.535], [-6.253, -9.823, 13.596], [-1.803, -4.478, 13.739], [-10.373, -9.565, 13.725], [-6.252, -6.898, 13.807], [-3.979, -3.4, 14.977], [-4.18, -8.353, 14.972], [-8.34, -10.759, 15.029], [-8.323, -1.233, 15.064], [-8.234, -5.785, 15.046], [-2.718, -5.985, 15.407], [-11.085, -10.898, 15.437], [-6.84, -3.36, 15.455], [-7.014, -8.395, 15.465], [-2.793, -1.228, 15.565], [-9.661, -8.263, 15.95], [-5.554, -10.702, 15.984], [-5.4, -5.836, 15.96], [-1.346, -3.53, 16.087], [-5.564, -1.23, 16.159], [-3.477, -9.489, 17.246], [-7.592, -4.774, 17.266], [-3.433, -4.73, 17.292], [-3.45, -7.182, 17.282], [-7.604, -7.081, 17.306], [-5.466, -3.564, 17.342], [-9.659, -10.676, 17.342], [-9.618, -5.948, 17.328], [-5.467, -8.314, 17.318], [-7.651, -9.549, 17.346], [-3.48, -0.01, 17.396], [-1.344, -1.223, 17.402], [-3.47, -2.46, 17.423], [-7.662, -0.098, 17.408], [-7.638, -2.35, 17.43], [-5.537, -10.672, 18.759], [-9.691, -8.332, 18.712], [-5.523, -5.952, 18.702], [-1.362, -3.605, 18.798], [-5.538, -1.223, 18.848], [-2.764, -1.231, 19.272], [-11.08, -10.669, 19.227], [-6.907, -8.317, 19.193], [-2.744, -5.968, 19.184], [-6.9, -3.586, 19.227], [-8.299, -10.669, 19.742], [-4.132, -8.318, 19.66], [-8.282, -5.967, 19.683], [-4.134, -3.608, 19.706], [-8.315, -1.224, 19.775], [-2.048, -0.003, 21.143], [-10.34, -9.429, 21.075], [-6.185, -7.092, 21.053], [-2.044, -4.725, 21.078], [-6.208, -2.357, 21.097], [-6.192, -9.552, 21.062], [-10.342, -7.171, 21.063], [-6.196, -4.827, 21.063], [-2.056, -2.452, 21.137], [-6.206, -0.078, 21.125], [-4.203, -10.668, 21.104], [-8.352, -8.312, 21.073], [-4.188, -5.961, 21.054], [-8.366, -3.59, 21.093], [-4.208, -1.224, 21.135], [-8.294, -10.678, 22.571], [-4.116, -8.331, 22.468], [-8.308, -5.932, 22.507], [-4.158, -3.585, 22.483], [-8.312, -1.216, 22.599], [-2.779, -1.214, 23.034], [-11.041, -10.653, 22.948], [-6.916, -8.341, 22.912], [-2.743, -5.937, 22.942], [-6.945, -3.581, 22.938]]}, "structure_relaxed_in_r2scan": {"lattice_angstrom": [[-8.311, 0.0, 0.0], [-4.156, -11.803, 0.0], [2.327, -1.97, 38.806]], "species": ["Ti", "Ti", "Ti", "Ti", "Ti", "Fe", "Fe", "Fe", "Fe", "Fe", "Fe", "Fe", "Fe", "Fe", "Fe", "Fe", "Fe", "Fe", "Fe", "Fe", "Ti", "Ti", "Ti", "Ti", "Ti", "Fe", "As", "As", "As", "Al", "Ti", "In", "As", "As", "As", "As", "In", "In", "In", "Al", "Al", "Al", "As", "Al", "As", "As", "As", "As", "As", "As", "As", "In", "In", "In", "In", "Al", "As", "Al", "As", "Al", "As", "Al", "As", "As", "As", "As", "As", "In", "In", "In", "In", "Al", "As", "Al", "As", "Al", "As", "Al", "As", "As", "As", "As", "As", "In", "In", "In", "In", "Al", "As", "Al", "As", "Al", "As", "Al", "As", "As", "As", "As", "As", "In", "In", "In", "In", "Al", "Al", "As", "Al", "As", "As", "Al", "As", "As", "In", "In", "As", "In", "As", "As", "In", "Al", "Ti", "Al", "As", "As", "As", "As", "As", "Ti", "Ti", "Ti", "Ti", "Ti", "Fe", "Fe", "Fe", "Fe", "Fe", "Ti", "Ti", "Ti", "Ti", "Ti", "Fe", "Fe", "Fe", "Fe", "Fe", "Fe", "Fe", "Fe", "Fe", "Fe", "Fe", "Fe", "Fe", "Fe", "Fe", "Ti", "Ti", "Ti", "Ti", "Ti", "Fe", "Fe", "Fe", "Fe", "Fe", "Ti", "Ti", "Ti", "Ti", "Ti", "Fe", "Fe", "Fe", "Fe", "Fe", "Fe", "Fe", "Fe", "Fe", "Fe", "Fe", "Fe", "Fe", "Fe", "Fe", "Ti", "Ti", "Ti", "Ti", "Ti", "Fe", "Fe", "Fe", "Fe", "Fe"], "cartesian_positions_angstrom": [[-7.897, -4.034, -14.855], [-3.748, -1.674, -14.818], [-3.751, -6.422, -14.808], [-12.057, -11.127, -14.76], [-7.904, -8.773, -14.774], [-9.956, -5.209, -13.438], [-7.867, -1.676, -13.412], [-5.828, -5.243, -13.364], [-5.821, -9.939, -13.328], [-1.681, -0.534, -13.295], [-3.75, -8.779, -13.2], [-1.655, -2.854, -13.37], [-5.83, -2.831, -13.388], [-7.879, -6.396, -13.313], [-5.823, -0.54, -13.225], [-7.909, -11.14, -13.25], [-9.998, -9.953, -13.146], [-5.825, -7.588, -13.22], [-9.993, -7.597, -13.229], [-3.712, -4.05, -13.357], [-7.929, -3.734, -11.951], [-3.734, -1.868, -11.877], [-3.706, -6.272, -11.875], [-12.153, -11.526, -11.808], [-7.912, -8.747, -11.829], [-9.151, -6.242, -11.242], [-5.366, -4.038, -11.299], [-6.431, -10.992, -11.265], [-2.111, -4.138, -11.288], [-9.275, -11.321, -11.06], [-6.495, -6.336, -10.996], [-10.77, -8.842, -10.67], [-8.216, -1.118, -9.452], [-4.305, -7.169, -9.457], [-8.416, -7.447, -9.355], [-4.294, -1.144, -9.237], [-6.163, -9.032, -9.314], [-6.295, -2.831, -9.056], [-2.034, -2.592, -9.097], [-4.142, -5.95, -7.298], [-8.351, -5.973, -7.299], [-8.13, 0.08, -7.227], [-10.398, -10.18, -7.466], [-4.283, 0.191, -7.149], [-2.086, -4.539, -7.323], [-6.257, -4.649, -7.229], [-6.19, -10.527, -7.21], [-8.311, -7.249, -5.194], [-4.156, -7.249, -5.194], [-4.156, -1.348, -5.194], [-8.311, -1.348, -5.194], [-10.389, -8.852, -5.194], [-6.233, -8.852, -5.194], [-6.233, -2.951, -5.194], [-2.078, -2.951, -5.194], [-8.311, -5.901, -3.117], [-10.389, -10.455, -3.117], [-4.156, -5.901, -3.117], [-6.233, -10.455, -3.117], [-4.156, 0.0, -3.117], [-6.233, -4.554, -3.117], [0.0, 0.0, -3.117], [-2.078, -4.554, -3.117], [-8.311, -7.249, -1.039], [-4.156, -7.249, -1.039], [-4.156, -1.348, -1.039], [-8.311, -1.348, -1.039], [-10.389, -8.852, -1.039], [-6.233, -8.852, -1.039], [-6.233, -2.951, -1.039], [-2.078, -2.951, -1.039], [-8.311, -5.901, 1.039], [-10.389, -10.455, 1.039], [-4.156, -5.901, 1.039], [-6.233, -10.455, 1.039], [-4.156, 0.0, 1.039], [-6.233, -4.554, 1.039], [0.0, 0.0, 1.039], [-2.078, -4.554, 1.039], [-8.311, -7.249, 3.117], [-4.156, -7.249, 3.117], [-4.156, -1.348, 3.117], [-8.311, -1.348, 3.117], [-10.389, -8.852, 3.117], [-6.233, -8.852, 3.117], [-6.233, -2.951, 3.117], [-2.078, -2.951, 3.117], [-8.311, -5.901, 5.194], [-10.389, -10.455, 5.194], [-4.156, -5.901, 5.194], [-6.233, -10.455, 5.194], [-4.156, 0.0, 5.194], [-6.233, -4.554, 5.194], [0.0, 0.0, 5.194], [-2.078, -4.554, 5.194], [-8.31, -7.29, 7.22], [-4.146, -7.251, 7.252], [-4.19, -1.352, 7.27], [-8.282, -1.328, 7.323], [-2.068, -2.879, 7.242], [-6.212, -8.859, 7.255], [-10.4, -8.89, 7.3], [-6.248, -3.019, 7.366], [-8.165, -5.743, 9.128], [-4.276, -5.705, 9.186], [-2.052, -4.56, 9.258], [-4.118, -0.089, 9.409], [-6.223, -10.499, 9.337], [-10.408, -10.611, 9.354], [-8.354, -0.106, 9.526], [-6.241, -4.316, 9.619], [-8.418, -7.112, 11.139], [-6.243, -8.656, 11.16], [-10.45, -8.777, 11.14], [-4.122, -7.109, 11.179], [-1.938, -3.141, 11.433], [-3.978, -1.293, 11.587], [-8.473, -1.174, 11.886], [-5.993, -1.286, 13.374], [-2.251, -0.462, 13.187], [-8.38, -8.123, 13.375], [-4.005, -5.958, 13.361], [-6.07, -4.39, 13.548], [-6.289, -9.826, 13.65], [-1.856, -4.411, 13.845], [-10.44, -9.501, 13.772], [-6.283, -6.919, 13.891], [-4.114, -3.65, 15.263], [-4.228, -8.445, 15.153], [-8.373, -10.822, 15.164], [-8.444, -1.329, 15.15], [-8.27, -5.872, 15.229], [-2.703, -6.13, 15.406], [-11.172, -10.986, 15.421], [-6.938, -3.421, 15.476], [-6.999, -8.43, 15.566], [-2.858, -1.314, 15.462], [-9.705, -8.367, 16.112], [-5.628, -10.804, 16.143], [-5.491, -5.948, 16.155], [-1.415, -3.607, 16.261], [-5.611, -1.326, 16.237], [-3.508, -9.571, 17.497], [-7.632, -4.816, 17.538], [-3.473, -4.824, 17.559], [-3.49, -7.207, 17.498], [-7.643, -7.172, 17.554], [-5.544, -3.649, 17.599], [-9.739, -10.745, 17.544], [-9.708, -5.999, 17.522], [-5.557, -8.389, 17.54], [-7.676, -9.577, 17.567], [-3.521, -0.113, 17.573], [-1.422, -1.284, 17.597], [-3.498, -2.47, 17.589], [-7.681, -0.121, 17.549], [-7.664, -2.461, 17.581], [-5.578, -10.734, 19.087], [-9.727, -8.372, 19.049], [-5.558, -6.015, 19.066], [-1.414, -3.637, 19.124], [-5.582, -1.283, 19.124], [-2.804, -1.28, 19.587], [-11.114, -10.718, 19.55], [-6.946, -8.378, 19.54], [-2.792, -6.019, 19.526], [-6.952, -3.657, 19.563], [-8.34, -10.727, 20.059], [-4.172, -8.377, 20.021], [-8.327, -6.015, 20.009], [-4.18, -3.647, 20.051], [-8.337, -1.278, 20.058], [-2.088, -0.095, 21.576], [-10.401, -9.54, 21.55], [-6.244, -7.183, 21.522], [-2.092, -4.816, 21.514], [-6.248, -2.446, 21.551], [-6.243, -9.574, 21.537], [-10.4, -7.215, 21.511], [-6.243, -4.845, 21.532], [-2.098, -2.477, 21.57], [-6.245, -0.118, 21.559], [-4.193, -10.732, 21.553], [-8.35, -8.38, 21.521], [-4.192, -6.018, 21.51], [-8.357, -3.646, 21.534], [-4.194, -1.284, 21.58], [-8.328, -10.739, 23.06], [-4.181, -8.377, 23.015], [-8.333, -6.028, 22.983], [-4.171, -3.646, 23.003], [-8.34, -1.277, 23.03], [-2.809, -1.277, 23.592], [-11.096, -10.726, 23.562], [-6.952, -8.405, 23.502], [-2.78, -6.024, 23.48], [-6.983, -3.639, 23.496]]}}], "notes_on_the_results": {"notes": ["in cell 1 the two interfaces together are rich in the semiconductor's anions, as the search could choose among a face's endings and add atoms; a real contact with fewer to draw on could have another barrier", "the search could add or remove atoms at the chemical potentials given, as if from a reservoir, and the interface energy includes what that gained; had the two crystals been their only source, with pure elements left over or the alloy's proportions shifted, the same cells would give 1.10 J/m², or less if those elements reacted in turn", "the learned potential has this contact's own cell up to 4% from r²SCAN's, so its choice of cells is less sure", "the learned potential has no spin; in r²SCAN the moments were started parallel, and some may have turned over; no other start was tried, though another order may lie lower, and the real crystal may be antiferromagnetic or nonmagnetic"]}, "run_times": ["structure search with the learned potential PET-MAD (197 atoms): 1,240 s on 16 vCPUs (AMD EPYC).", "r²SCAN relaxation in our DFT code (197 atoms): 3,643 s on 60 vCPUs (AMD EPYC).", "r²SCAN single point in our DFT code (197 atoms): 3,132 s on 60 vCPUs (AMD EPYC).", "r²SCAN relaxation of the bulk contact, strained and unstrained, in our DFT code (12 atoms): 165 s on 4 vCPUs (AMD EPYC)."]}